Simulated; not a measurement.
{"formula": "HgZnCr2O8", "space_group": "P-3m1", "property": "relaxed structure and formation energy", "method": {"name": "r²SCAN", "program": "dft", "known_error": "On oxides and halides in our tests, it missed measured formation enthalpies by 0.07 eV per atom and volumes by 1% on average. Its competing phases and elements may have used any of our builds. Put on one zero, their energies agreed within 0.13 meV per atom in nine of ten, but about one magnetic run in fifty ended in another state."}, "notes": ["A learned potential took the relaxation's first steps, and DFT finished it. No distortion of lower symmetry was looked for, except any that an order of spins or orbitals brings, so the crystal may be unstable against one.", "The values with spin–orbit coupling rest on a further run, with no atom moved. All the others leave it out.", "The hull is built from a list of measured and predicted phases of these elements, in the same method. Most of those were relaxed by a learned potential and then loosely by DFT, which in a few left the potential's cell as it was.", "In our tests the cohesive energies of 22 transition metals missed by 0.4 eV per atom on average, and a compound carries its elements' errors in proportion.", "A label such as O1 counts that element's sites, in the structure's order.", "Our list of phases has no other structure of this formula, so none was compared.", "The gap in r²SCAN is typically 20 to 30% too narrow, by our tests."], "structure": {"cell": {"a": 5.516, "c": 6.184}, "sites": [["Hg", "1a", 0, 0, 0], ["Zn", "1b", 0, 0, 0.5], ["Cr", "2d", "1/3", "2/3", 0.2055], ["O", "2d", "1/3", "2/3", 0.9498], ["O", "6i", 0.167, 0.833, 0.2881]], "relaxed_in": "r²SCAN", "before_relaxation": {"source": "a calculated one from the Alexandria database", "space_group": "P-3m1", "cell": {"a": 5.618, "c": 6.287}, "sites": [["Hg", "1a", 0, 0, 0], ["Zn", "1b", 0, 0, 0.5], ["Cr", "2d", "1/3", "2/3", 0.2066], ["O", "2d", "1/3", "2/3", 0.9511], ["O", "6i", 0.1669, 0.8331, 0.2878]]}}, "values": {"formation_energy_eV_per_atom": -1.499, "energy_above_hull_meV_per_atom": 50, "cohesive_energy_eV_per_atom": 4.14, "band_gap_eV": 2.06, "gap_is_direct": false, "least_direct_gap_eV": 2.29, "density_g_per_cm3": 5.07, "volume_Å3_per_atom": 13.58, "magnetic_order": "none", "formation_energy_with_spin_orbit_eV_per_atom": -1.495, "band_gap_with_spin_orbit_eV": 2.02, "least_direct_gap_with_spin_orbit_eV": 2.27, "dimensions_of_bonding": 3, "is_polar": false, "nearest_neighbours_Å": {"Cr–O": 1.58, "Zn–O": 2.06, "Hg–O": 2.39}, "neighbours": {"Hg": "6 O at 2.39 Å", "Zn": "6 O at 2.06 Å [ZnO₆ octahedron, angles 84 to 96°]", "Cr": "4 O (1 at 1.58 and 3 at 1.67 Å) [CrO₄ tetrahedron]", "O1": "1 Cr at 1.58 Å", "O2": "1 Cr at 1.67 Å, 1 Zn at 2.06 Å (Cr–O–Zn 158°) and 1 Hg at 2.39 Å"}, "shortest_distances_of_other_pairs_Å": {"Hg–Zn": 3.09, "Hg–Cr": 3.43, "Zn–Cr": 3.67}, "lowest_mixture_of_other_formulas": [{"formula": "HgCrO4", "space_group": "P2_1/c", "share_of_atoms": 0.5, "formation_energy_eV_per_atom": -1.325, "structure_is_from": "the Materials Project"}, {"formula": "ZnCrO4", "space_group": "Cmcm", "share_of_atoms": 0.5, "formation_energy_eV_per_atom": -1.774, "structure_is_from": "the Materials Project"}], "energy_above_that_mixture_meV_per_atom": 50}, "notes_on_the_results": {"notes": ["Through its 6 O, Hg shares faces with 2 Zn, and corners with 6 Cr. Through its 6 O, Zn shares faces with 2 Hg, and corners with 6 Cr. Through its 4 O, Cr shares corners with 3 Hg and 3 Zn.", "The formation energy is relative to solid Hg, hcp Zn, antiferromagnetic bcc Cr and O₂ molecules.", "No moments survive from a start with parallel spins.", "The band gap is indirect, from Γ to L. The least direct gap lies at M."]}, "run_times": {"relaxation_and_ground_state": ["The learned potential PET-OMat, first guess at the structure, which DFT may not use (12 atoms): 15 s on 4 vCPUs (Intel Xeon).", "r²SCAN single point, 3 runs (12 atoms): from 5 s (48 k-points) to 12 s (288 k-points) on 4 vCPUs (Intel Xeon), summing to 29 s.", "r²SCAN relaxation (12 atoms, 4×4×4 k-mesh, 6 steps): 17 s on 4 vCPUs (Intel Xeon).", "r²SCAN single point with band energies, 2 runs (12 atoms, 4×4×4 k-mesh): 6 s (bands at 33 k-points) and 14 s (bands at 78 k-points) on 4 vCPUs (Intel Xeon).", "r²SCAN+SOC single point with band energies (12 atoms, 48 k-points, bands at 9 k-points): 14 s on 4 vCPUs (Intel Xeon).", "Together these used 6.3 vCPU-minutes."]}}